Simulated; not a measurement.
{"step": "cyclo[C(CH2CH)CH(O)CHCHCHCH]* + O* → cyclo[C(CHCH)CH(O)CHCHCHCH]* + OH*", "face": "Ru(10-11)", "about": "Part of a network of reactions for the thermal atomic layer deposition of Ru on itself. The slab was cut from the crystal at rev-vdW-DF2's lattice (a = 2.711, c = 4.276 Å), and is 6.5 Å thick, with its lowest 50% of atoms held. In rev-vdW-DF2 its surface energy is 10% above that of the lowest face that was tried, (0001). In rev-vdW-DF2's tests of this slab with Cl, CO and an adatom, a finer k-mesh than the energies' moved an energy of adsorption by up to 0.02 eV (1.0%), a wider cell (where the site was the same) by 0.008 eV (0.4%), and more held layers by 0.09 eV (4.8%), where the percentages are of those energies' mean size.", "method": "Plane-wave PAW DFT in our DFT code. rev-vdW-DF2 made the structures and vibrations, from starts that learned potentials proposed, and r²SCAN+rVV10, optB88-vdW and RPBE are single points on those structures. optB88-vdW is close kin to rev-vdW-DF2, so their agreement shows little, and RPBE has no dispersion, so it binds large fragments too weakly. A star marks what is adsorbed. Each fragment is alone in its cell on a clean face, where a film that grows is crowded and rough. Energies are electronic, with no zero-point energy unless they say so. The slab is Ru96, with its lowest 48 atoms held, in a cell of 1.59 nm² by 22.5 Å, with a dipole correction. Its k-mesh is 2×2 shifted for structures and 2×2 shifted for energies, which are extrapolated from a Gaussian smearing of 0.2 eV. Each energy had a search for lower electronic states. rev-vdW-DF2's also tested for a magnet, and the other methods have spin only where it found one. Wavenumbers are with the slab held still, so by the reduced mass the stretch of a bond to one of its atoms is too low, by up to about half where that atom is much the lighter. Reactants and products are each at their lowest found, and apart, from runs that aren't among those timed here. Atoms count as bonded within 1.22 times the sum of their covalent radii plus 0.1 Å, and hollows of different stacking aren't told apart.", "search": "The learned potential PET-MAD began 18 scans and 40 guesses with the bonds half made, and refined the lowest, which it also tried at 24 other places. Another learned potential climbed from 32 copies of the lowest tops. DFT tried 3 of the lowest paths, and a lower one may exist. Moves between sites and conformers are taken to be faster than the step. One calculator jumped between all these structures, which is the likely cause of any warning on its trajectory's energy.", "known_errors": ["Against 15 barriers of small molecules on Ru, Rh, Ir and NiAl, derived from measurements (three are those of functionals that match molecular beams, one of them RPBE), the mean absolute error was 0.41 eV (46% of the mean size) in rev-vdW-DF2, 0.50 (55%) in r²SCAN+rVV10, 0.35 (39%) in optB88-vdW and 0.16 (18%) in RPBE. On average rev-vdW-DF2 put the 7 from the gas 0.56 eV (77%) too low, the 5 splittings on the surface 0.29 eV (31%) too low and the 3 recombinations 0.28 eV (22%) too high. In rev-vdW-DF2, 29 differences between them of over 0.2 eV (0.87 on average) were 58% off, and 86% had the right sign. So rev-vdW-DF2 missed our pass mark (0.2 eV and 25%, with differences under 50% off and 85% right in sign). RPBE met it. Trends between faces are barely tested. No measured case had a halogen, a precursor or a large ligand, or was on Mo or a silicide.", "A random 162 steps were searched again on PET-MAD alone, about three times as hard and from another seed. In rev-vdW-DF2 its top was over 0.1 eV lower (about 14% of a typical barrier) in 24, and that much higher in 11. Only 10 of the lower ones were converged saddles that lead to the products, and those were at most 0.5 eV lower.", "As a test of the program alone, VASP made r²SCAN+rVV10 single points on the same structures for 1099 steps of smaller fragments without spin. Its barriers differed from our DFT code's by a mean 0.004 eV (0.6% of their mean size), and by at most 0.03."], "outcome": "The top is a saddle that was converged on DFT's forces, with a negative curvature along its mode. DFT relaxations from its two sides gave the structures before and after it. Those could stop at 0.05 eV/Å, so either may be a shelf and no true minimum.", "top_above_the_reactants_eV": {"rev-vdW-DF2": 1.36, "r²SCAN+rVV10": 1.41, "optB88-vdW": 1.41, "RPBE": 1.49, "range": "0.13 eV, 9% of their mean size (0.05 eV without RPBE)"}, "reaction_energy_eV": {"rev-vdW-DF2": 0.0, "r²SCAN+rVV10": -0.09, "optB88-vdW": 0.09, "RPBE": 0.16, "range": "0.25 eV, of values near zero (0.18 eV without RPBE)", "signs": "differ"}, "rates": {"about": "By transition-state theory, at kT/h over the highest in free energy of the top and the two sides, with no tunnelling, diffusion or count of equivalent paths. Where two fragments meet, a constant is per site, and is to be multiplied by both coverages. The adsorbate's atoms vibrate harmonically on a rigid slab, with imaginary modes and those under 50 cm⁻¹ raised to that, which understates the entropy of what is loosely bound.", "°C": [200, 300, 400], "forward": {"rev-vdW-DF2_zero_point_change_to_the_top_eV": -0.18, "rev-vdW-DF2_prefactor_over_the_top_at_300_°C_per_s": "1.2e+13", "log10_rate_constant_per_s": {"rev-vdW-DF2": [0.4, 2.7, 4.3], "r²SCAN+rVV10": [-0.1, 2.2, 3.9], "optB88-vdW": [-0.2, 2.2, 3.9], "RPBE": [-0.9, 1.6, 3.4], "range": [1.3, 1.1, 0.9], "range_without_RPBE": [0.6, 0.5, 0.4]}}, "backward": {"rev-vdW-DF2_zero_point_change_to_the_top_eV": -0.13, "rev-vdW-DF2_prefactor_over_the_top_at_300_°C_per_s": "6.8e+12", "log10_rate_constant_per_s": {"rev-vdW-DF2": [-0.4, 2.0, 3.6], "r²SCAN+rVV10": [-1.9, 0.7, 2.5], "optB88-vdW": [0.0, 2.3, 3.9], "RPBE": [0.0, 2.2, 3.8], "range": [1.9, 1.6, 1.4], "range_without_RPBE": [1.9, 1.6, 1.4]}}}, "in_rev-vdW-DF2": {"apart": {"cyclo[C(CH2CH)CH(O)CHCHCHCH]*": "C to 2 Ru; C to 1 Ru (×5); O to 2 Ru", "O*": "O to 3 Ru", "cyclo[C(CHCH)CH(O)CHCHCHCH]*": "C to 2 Ru (×2); C to 1 Ru (×5); O to 2 Ru", "OH*": "O to 3 Ru"}, "along_the_path": {"before": {"eV_against_the_top_on_the_structures_mesh": -1.2, "parting_C3–H5_Å": 1.1, "forming_H5–O18_Å": 2.28, "bonded": "C to 2 Ru; C to 1 Ru (×4); O to 2 Ru; O to 3 Ru"}, "top": {"eV_against_the_top_on_the_structures_mesh": 0.0, "parting_C3–H5_Å": 1.51, "forming_H5–O18_Å": 1.16, "bonded": "C to 2 Ru; C to 1 Ru (×4); O to 2 Ru; O to 3 Ru"}, "after": {"eV_against_the_top_on_the_structures_mesh": -0.75, "parting_C3–H5_Å": 3.26, "forming_H5–O18_Å": 0.98, "bonded": "C to 2 Ru; C to 1 Ru (×6); O to 2 Ru; O to 3 Ru"}}, "at_the_top": {"bonds_to_the_slab_Å": {"C1–Ru(s)": [2.08, 2.12], "C6–Ru(s)": [2.17], "C7–Ru(s)": [2.47], "C9–Ru(s)": [2.17], "C13–Ru(s)": [2.14], "O17–Ru(s)": [2.08, 2.1], "O18–Ru(s)": [2.07, 2.11, 2.26]}, "own_bonds_Å": {"C1–H2": 1.14, "C1–C3": 1.43, "C3–C6": 1.51, "C6–C7": 1.46, "C7–C9": 1.42, "C9–C11": 1.44, "C11–C13": 1.45, "C6–C15": 1.53, "C13–C15": 1.51, "C15–O17": 1.45, "H5–O18": 1.16}, "bader_charge_e": -1.84, "bader_charges_e": {"C1": -0.35, "C3": -0.13, "C6": -0.11, "C7": -0.11, "C9": -0.11, "C11": -0.14, "C13": -0.13, "C15": 0.46, "O17": -0.95, "O18": -0.98}, "work_function_eV": {"clean": 5.2, "with_it": 4.57}, "d_band_centre_of_the_bonded_atoms_when_clean_eV": -1.37, "largest_move_of_a_slab_atom_Å": 0.18, "wavenumbers_cm-1": "1321i 100 142 174 245 262 275 283 305 345 349 396 423 448 461 488 497 535 559 575 605 633 746 764 786 824 837 864 893 920 940 986 1024 1070 1087 1101 1106 1174 1199 1230 1236 1260 1285 1332 1339 1385 1408 2551 2815 2851 2909 3016 3041 3081", "structure_Å": "C1 0.00 0.00 1.53; H2 -1.00 -0.10 2.08; C3 1.12 -0.43 2.30; H4 0.97 -0.60 3.38; H5 1.33 -1.89 1.96; C6 2.45 0.14 1.89; C7 3.64 -0.69 2.11; H8 3.50 -1.71 2.48; C9 4.95 -0.14 2.21; H10 5.76 -0.72 2.66; C11 5.13 1.26 1.94; H12 6.12 1.70 2.20; C13 3.99 2.15 1.87; H14 4.18 3.17 2.22; C15 2.63 1.62 2.25; H16 2.45 1.74 3.34; O17 1.61 2.45 1.62; O18 1.61 -2.84 1.37; Ru(s) 0.35 1.59 0.18; Ru(s) -1.39 -0.53 0.07; Ru(s) 2.39 -0.04 -0.28; Ru(s) 5.02 -0.51 0.07; Ru(s) 4.14 2.06 -0.26; Ru(s) 2.11 3.73 0.07; Ru(s) 0.65 -2.20 -0.34; Ru(s) 1.49 -4.66 0.03; Ru(s) 3.22 -2.61 0.02"}}, "notes": ["Whatever has over nine atoms other than H is in a wider cell than the rest. Each energy is taken against its own cell's clean slab."], "run_times": ["a search for a fragment's poses with the learned potential PET-MAD (113 atoms): 902 s on 16 vCPUs (AMD EPYC).", "a search for a step's saddles with the learned potential PET-MAD (114 atoms): 1,181 s on 16 vCPUs (AMD EPYC).", "rev-vdW-DF2 search for a saddle and its ends in our DFT code, with the learned potential PET-MAD choosing the steps (114 atoms): 3,399 s on 16 vCPUs (Intel Xeon).", "rev-vdW-DF2 relaxation of a slab in our DFT code (96 atoms): 107 s on 16 vCPUs (Intel Xeon).", "rev-vdW-DF2 single point on a slab in our DFT code, with a search for lower electronic states, 3 runs (96 to 114 atoms): 80 to 923 s each on 16 vCPUs (Intel Xeon).", "r²SCAN+rVV10 single point on a slab in our DFT code, with a search for lower electronic states, 2 runs (96 to 114 atoms): 357 to 1,222 s each on 16 vCPUs (Intel Xeon).", "optB88-vdW single point on a slab in our DFT code, with a search for lower electronic states, 2 runs (96 to 114 atoms): 49 to 129 s each on 16 vCPUs (AMD EPYC, Intel Xeon).", "RPBE single point on a slab in our DFT code, with a search for lower electronic states, 2 runs (96 to 114 atoms): 49 to 121 s each on 16 vCPUs (AMD EPYC, Intel Xeon).", "searches for saddles and their ends with a learned potential, and not DFT (114 atoms): 18 s on one shared H100.", "rev-vdW-DF2 force constants of an adsorbate by finite differences in our DFT code, 3 runs (114 atoms): 1,209 to 2,232 s each on 16 vCPUs (AMD EPYC, Intel Xeon)."]}